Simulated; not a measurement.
{"property": "hyperfine couplings of a paramagnetic defect, as ESR and ENDOR would see them", "host": "SiGe, ordered as zinc blende (the real alloy is random)", "formula": "SiGe", "defect": "an interstitial Cu", "symbol": "Cu_i", "charge": 0, "spin_S": "1/2", "method": "Every coupling is calculated by DFT, and not measured, in the plane-wave PAW program VASP 6.6.1 (a patched build), with the tensors as in Szász, Hornos, Marsman and Gali (Phys. Rev. B 88, 075202). Each is under its method's name: the screened hybrid HSE06; DD-PBE0, an unscreened hybrid with a share of 1/ε∞ = 0.081 of exact exchange (with ε∞ from HSE06 in our DFT code); the meta-GGA r²SCAN; or the GGA PBEsol. With less exact exchange a trapped carrier tends to spread further. The cell has 216 sites, on r²SCAN's lattice from our DFT code, with the Γ point alone, a cutoff of 450 eV and the PAW files Cu_pv, Ge_GW and Si_GW. The starting structure and the spin came from an earlier search over sites, shapes and spins, in r²SCAN and HSE06 in our DFT code. HSE06 relaxed it at that spin, aiming at forces under 0.05 eV/Å. Each method was then made self-consistent at that one structure and spin, from HSE06's orbitals. To show the one k-point's error, which is probably smaller in the hybrids, PBEsol was also run on a 2×2×2 Monkhorst–Pack mesh. The contact term includes VASP's perturbative term for the core's polarisation at Cu, which VASP finds with a GGA's potential in every method. It leaves out the frozen core's polarisation at Ge and Si. No quadrupole coupling is given for Ge, as the field gradient there depends too much on the PAW file or on spin–orbit coupling. The calculation is scalar-relativistic, with no spin–orbit coupling, and so has no g shift and no orbital term. It has no vibrations either. Nuclear spins, moments and abundances are from EasySpin's table, after Stone (IAEA INDC(NDS)-0658 and 0650).", "lab_check": "For transition-metal guests' own nuclei, the method missed its check against 28 measured couplings: HSE06's median error in a coupling's size was 39%, with 8 within 30%. DD-PBE0's was 39%, r²SCAN's 51% and PBEsol's 48%. Even the 16 d³ and d⁵ ions of V to Fe, which have little orbital moment, were all too small in size in HSE06, by 30 to 57%. The 5 d⁷ and d⁸ ions of Co, Ni and Cu, whose orbital term is left out, were all too large, by 15 to 216%. For nuclei other than transition-metal guests' own, the method passed its check against 73 measured couplings of 45 centres: HSE06's median error in a coupling's size was 7%, with 65 within 30%. DD-PBE0's was 7%, r²SCAN's 10% and PBEsol's 19%. HSE06's median error in 16 measured quadrupole couplings' sizes was 8%, and 58 of 71 centres had the point group of their source's model. Signs weren't checked, and many of the measured values were read from abstracts or from others' tables. Another 8 measured centres have no finished calculation.", "known_error": "In tests in HSE06 on a few centres, the largest coupling of the atom with the most spin changed by up to 7% in a cell twice as large (5 centres, in SiC, AlN, Si₃N₄ and HfO₂), by up to 3% with a higher cutoff and finer grids (9 centres), and by under 1% when relaxed further (10). In the first two of those tests, weaker couplings changed by up to 11% and 6%. All of those were at the Γ point. For five more centres in smaller cells of InGaZnO₄, In₂O₃ and ZnO, three of them at a mean-value point, the higher cutoff and finer grids changed none by over 4%. In narrower gaps the spin reaches further, and the errors are larger: for Se⁺ in Si, in PBEsol, 512 sites on a mesh changed the nearest Si's coupling by about 20%, and a weaker one by over a factor of two. Each PAW file was tested on a few small radicals or free ions, against all-electron X2C in PySCF in the same functional, with the coupling's operator by our own code. Each isotope below has VASP's error in a for the worst test with s-like spin, and for the worst with pure p or d spin, whose a comes from polarisation alone, where there was such a test. Those errors are percentages of the all-electron HSE06 value, and a positive one lies on the side away from zero. With p or d spin, much of r²SCAN's and PBEsol's difference from HSE06 in a is this error in the core's treatment, so b and the atoms' spins compare the functionals more fairly. The field gradients weren't tested in that way. Quadrupole couplings of B, Zn, Ga, Ge and In may be somewhat off. Searching 47 defects again, with three times the random moves, found a state that was over 0.1 eV lower at 5 of their 154 stable charges (3%), all in oxides.", "definitions": "Couplings are for H = S·A·I, with the state's whole spin S, and include the sign of the isotope's magnetic moment. The isotropic part a is the contact term. The axial part b is half of the dipolar principal value of largest size, so an axial tensor has a + 2b along its axis and a − b across it. At g = 2, 28.0 MHz splits a line by 1 mT. Vzz is the electric field gradient's principal value of largest size, and η is |Vxx − Vyy|/|Vzz|. In the methods other than HSE06, b and Vzz are from the principal values whose axes lie nearest to HSE06's. An atom's spin is the net spin, in electrons, of all the space that is nearer to it than to any other atom, so a vacancy's is shared among its neighbours. The parts by angular momentum are those within its PAW sphere, which misses much of a diffuse orbital and can take in some of a neighbour's. Places are in Å from the defect's middle. They and the axes are in the Cartesian frame of the primitive cell below. A small v is a vacancy.", "notes": ["In HSE06 18% of the net spin lies on the half of the cell's atoms that are furthest from the defect and from its main spins, so its couplings probably depend on the cell's size."], "structure_in_HSE06": {"in_words": "One Cu lies between the sites, with 4 Si at 2.45 Å and 6 Ge at 2.80 to 2.81 Å.", "atoms_as_element_x_y_z_spin": ["Cu 0.00 0.00 0.00 0.13", "Si 1.41 -1.41 1.42 0.02", "Si -1.42 -1.41 -1.41 0.02", "Si 1.42 1.42 -1.41 0.02", "Si -1.42 1.42 1.42 0.02", "Ge 0.00 0.00 -2.80 0.01", "Ge -2.80 0.00 0.00 0.01", "Ge 0.00 -2.80 0.00 0.01", "Ge 0.00 2.80 0.00 0.01", "Ge 2.81 0.00 0.00 0.01", "Ge 0.00 0.00 2.81 0.01"]}, "spin_on_all_atoms_by_element": {"HSE06": {"Cu": 0.13, "Ge": 0.31, "Si": 0.56}, "DD-PBE0": {"Cu": 0.12, "Ge": 0.31, "Si": 0.56}, "r²SCAN": {"Cu": 0.13, "Ge": 0.28, "Si": 0.59}, "PBEsol": {"Cu": 0.11, "Ge": 0.32, "Si": 0.57}, "PBEsol on the mesh": {"Cu": 0.12, "Ge": 0.35, "Si": 0.53}}, "isotopes": {"⁶³Cu": {"I": "3/2", "γ/2π_MHz/T": 11.3, "Q_barn": -0.22, "natural_abundance_percent": 69.17, "tests_on_radicals": {"with pure d spin": {"all_electron_a_in_HSE06_MHz": -367, "VASP's_error_percent": {"HSE06": -21, "r²SCAN": 2}}, "with s-like spin": {"all_electron_a_in_HSE06_MHz": 5937, "VASP's_error_percent": {"HSE06": 1, "r²SCAN": 1, "PBEsol": 3}}, "VASP's_error_in_b_in_HSE06_percent": 6}}, "⁷³Ge": {"I": "9/2", "γ/2π_MHz/T": -1.49, "Q_barn": -0.19, "natural_abundance_percent": 7.73, "tests_on_radicals": {"with s-like spin": {"all_electron_a_in_HSE06_MHz": -209, "VASP's_error_percent": {"HSE06": 1, "r²SCAN": -2, "PBEsol": 1}}, "with pure p spin": {"all_electron_a_in_HSE06_MHz": -60.2, "VASP's_error_percent": {"HSE06": -3, "r²SCAN": -14, "PBEsol": 0}}, "VASP's_error_in_b_in_HSE06_percent": 1}}, "²⁹Si": {"I": "1/2", "γ/2π_MHz/T": -8.465, "natural_abundance_percent": 4.6832, "tests_on_radicals": {"with s-like spin": {"all_electron_a_in_HSE06_MHz": -416, "VASP's_error_percent": {"HSE06": 1, "r²SCAN": -5, "PBEsol": 2}}, "with pure p spin": {"all_electron_a_in_HSE06_MHz": -145, "VASP's_error_percent": {"HSE06": 3, "r²SCAN": -15, "PBEsol": 8}}, "VASP's_error_in_b_in_HSE06_percent": -1}}}, "about_the_shells": "No symmetry was imposed on the runs. The approximate point group has those of the crystal's operations that keep the nearby atoms within 0.07 Å (0.2 Å in a flexible network, if its bonds match), and the main spins and their couplings within 15%, in HSE06 or on a mesh if one was run. Spins and tensors are averaged over it, since the supercell and its k-point often have less symmetry than the defect. Where they split like nuclei by more than that, the group found is too low. A shell is the nuclei of one element that lie about as far from the defect's middle and whose principal values match within about 5% of the largest, by symmetry or by chance. Its values are their mean, and its place, neighbours and axis are those of one of them. Only the defect's own atoms, those with the most spin and the most strongly coupled are given, and none that lies nearly as close to the defect's image in the next cell. The values are for one frozen structure, whose spin can be gathered on fewer atoms than ESR finds. A real centre that hops or tunnels between like distortions shows their average, and one on another of the host's sites may differ.", "approximate_point_group": "Td", "shells": [{"nucleus": "⁶³Cu", "count": 1, "role": "the defect's own and the one with the most spin in HSE06", "place_Å": "0.00 0.00 0.00", "neighbours": "4 Si at 2.45 Å and 6 Ge at 2.80 to 2.81 Å", "spin_on_each_atom": {"HSE06": 0.13, "DD-PBE0": 0.125, "r²SCAN": 0.131, "PBEsol": 0.113, "PBEsol on the mesh": 0.12}, "spin_in_its_sphere_in_HSE06": {"s": 0.064, "p": 0.003, "d": -0.01}, "isotropic_a_MHz": {"HSE06": 1723, "DD-PBE0": 1707, "r²SCAN": 1800, "PBEsol": 1566, "PBEsol on the mesh": 1661}, "core's_part_of_a_in_HSE06_MHz": 11.4, "axial_b_MHz": {"HSE06": 0.0, "DD-PBE0": 0.0, "r²SCAN": 0.0, "PBEsol": 0.0, "PBEsol on the mesh": 0.0}, "principal_values_in_HSE06_MHz": [1723, 1723, 1723], "quadrupole_coupling_eQVzz/h_MHz": {"HSE06": 0.0, "DD-PBE0": 0.0, "r²SCAN": 0.0, "PBEsol": 0.0, "PBEsol on the mesh": 0.0}}, {"nucleus": "⁷³Ge", "count": 4, "place_Å": "-2.80 2.81 2.81", "from_the_nearest_atom_with_the_most_spin_Å": 4.86, "neighbours": "4 Si at 2.40 to 2.41 Å", "spin_on_each_atom": {"HSE06": 0.024, "DD-PBE0": 0.023, "r²SCAN": 0.024, "PBEsol": 0.021, "PBEsol on the mesh": 0.023}, "spin_in_its_sphere_in_HSE06": {"s": 0.009, "p": 0.008}, "isotropic_a_MHz": {"HSE06": -33.5, "DD-PBE0": -31.6, "r²SCAN": -31.8, "PBEsol": -29.4, "PBEsol on the mesh": -29.9}, "axial_b_MHz": {"HSE06": -0.84, "DD-PBE0": -0.86, "r²SCAN": -0.91, "PBEsol": -0.77, "PBEsol on the mesh": -0.91}, "principal_values_in_HSE06_MHz": [-35.2, -32.7, -32.7], "axis_of_b_in_HSE06": "0.58 -0.58 -0.58"}, {"nucleus": "²⁹Si", "count": 4, "place_Å": "-1.42 1.42 1.42", "from_the_nearest_atom_with_the_most_spin_Å": 2.45, "neighbours": "4 Ge at 2.41 to 2.44 Å and 1 Cu at 2.45 Å", "spin_on_each_atom": {"HSE06": 0.019, "DD-PBE0": 0.019, "r²SCAN": 0.021, "PBEsol": 0.019, "PBEsol on the mesh": 0.02}, "spin_in_its_sphere_in_HSE06": {"s": 0.003, "d": 0.004}, "isotropic_a_MHz": {"HSE06": -30.1, "DD-PBE0": -31.1, "r²SCAN": -30.3, "PBEsol": -29.3, "PBEsol on the mesh": -28.2}, "axial_b_MHz": {"HSE06": 0.12, "DD-PBE0": 0.01, "r²SCAN": 0.18, "PBEsol": -0.14, "PBEsol on the mesh": -0.11}, "principal_values_in_HSE06_MHz": [-30.2, -30.2, -29.8], "axis_of_b_in_HSE06": "0.58 -0.58 -0.58"}, {"nucleus": "⁷³Ge", "count": 6, "place_Å": "0.00 2.80 0.00", "from_the_nearest_atom_with_the_most_spin_Å": 2.8, "neighbours": "4 Si at 2.40 to 2.43 Å and 1 Cu at 2.80 Å", "spin_on_each_atom": {"HSE06": 0.009, "DD-PBE0": 0.009, "r²SCAN": 0.008, "PBEsol": 0.01, "PBEsol on the mesh": 0.011}, "spin_in_its_sphere_in_HSE06": {"s": 0.003, "p": -0.002, "d": 0.003}, "isotropic_a_MHz": {"HSE06": -12.3, "DD-PBE0": -12.2, "r²SCAN": -12.2, "PBEsol": -11.3, "PBEsol on the mesh": -10.5}, "axial_b_MHz": {"HSE06": -0.1, "DD-PBE0": -0.04, "r²SCAN": -0.11, "PBEsol": 0.0, "PBEsol on the mesh": 0.04}, "principal_values_in_HSE06_MHz": [-12.5, -12.2, -12.2], "axis_of_b_in_HSE06": "0.71 0.00 -0.71"}, {"nucleus": "²⁹Si", "count": 4, "caution": "Some of these results are doubtful; see the notes after them.", "place_Å": "-4.16 -4.16 4.16", "from_the_nearest_atom_with_the_most_spin_Å": 7.21, "neighbours": "4 Ge at 2.40 Å", "spin_on_each_atom": {"HSE06": 0.003, "DD-PBE0": 0.003, "r²SCAN": 0.003, "PBEsol": 0.003, "PBEsol on the mesh": 0.002}, "spin_in_its_sphere_in_HSE06": {"s": 0.001}, "isotropic_a_MHz": {"HSE06": -9.23, "DD-PBE0": -9.56, "r²SCAN": -9.11, "PBEsol": -8.93, "PBEsol on the mesh": -2.55}, "axial_b_MHz": {"HSE06": -0.07, "DD-PBE0": -0.07, "r²SCAN": -0.1, "PBEsol": -0.08, "PBEsol on the mesh": -0.04}, "principal_values_in_HSE06_MHz": [-9.38, -9.16, -9.16], "axis_of_b_in_HSE06": "0.58 0.58 -0.58", "notes_on_the_results": {"caution": ["Between the one k-point and the mesh, PBEsol differs by over a third in this shell's largest hyperfine coupling, so every method is rough there."]}}, {"nucleus": "⁷³Ge", "count": 4, "place_Å": "-2.78 -2.77 2.78", "from_the_nearest_atom_with_the_most_spin_Å": 4.81, "neighbours": "4 Si at 2.40 Å", "spin_on_each_atom": {"HSE06": 0.002, "DD-PBE0": 0.002, "r²SCAN": 0.001, "PBEsol": 0.002, "PBEsol on the mesh": 0.002}, "spin_in_its_sphere_in_HSE06": {"s": 0.002, "p": -0.001}, "isotropic_a_MHz": {"HSE06": -7.73, "DD-PBE0": -7.33, "r²SCAN": -7.25, "PBEsol": -8.19, "PBEsol on the mesh": -8.67}, "axial_b_MHz": {"HSE06": -0.1, "DD-PBE0": -0.08, "r²SCAN": -0.12, "PBEsol": -0.06, "PBEsol on the mesh": -0.04}, "principal_values_in_HSE06_MHz": [-7.94, -7.63, -7.63], "axis_of_b_in_HSE06": "0.58 0.58 -0.58"}, {"nucleus": "²⁹Si", "count": 12, "place_Å": "-1.40 -4.17 1.40", "from_the_nearest_atom_with_the_most_spin_Å": 4.61, "neighbours": "4 Ge at 2.40 Å", "spin_on_each_atom": {"HSE06": 0.013, "DD-PBE0": 0.012, "r²SCAN": 0.013, "PBEsol": 0.012, "PBEsol on the mesh": 0.012}, "spin_in_its_sphere_in_HSE06": {"p": 0.003}, "isotropic_a_MHz": {"HSE06": -2.93, "DD-PBE0": -2.66, "r²SCAN": -4.25, "PBEsol": -2.12, "PBEsol on the mesh": -3.74}, "axial_b_MHz": {"HSE06": -1.06, "DD-PBE0": -1.05, "r²SCAN": -1.23, "PBEsol": -0.96, "PBEsol on the mesh": -0.96}, "principal_values_in_HSE06_MHz": [-5.04, -1.92, -1.82], "axis_of_b_in_HSE06": "0.71 -0.01 -0.71"}, {"nucleus": "²⁹Si", "count": 12, "place_Å": "-1.39 -6.93 -6.93", "from_the_nearest_atom_with_the_most_spin_Å": 9.9, "neighbours": "4 Ge at 2.40 Å", "spin_on_each_atom": {"HSE06": 0.006, "DD-PBE0": 0.006, "r²SCAN": 0.007, "PBEsol": 0.006, "PBEsol on the mesh": 0.004}, "spin_in_its_sphere_in_HSE06": {"p": 0.001}, "isotropic_a_MHz": {"HSE06": -4.07, "DD-PBE0": -3.95, "r²SCAN": -4.52, "PBEsol": -3.68, "PBEsol on the mesh": -5.36}, "axial_b_MHz": {"HSE06": -0.39, "DD-PBE0": -0.41, "r²SCAN": -0.45, "PBEsol": -0.39, "PBEsol on the mesh": -0.16}, "principal_values_in_HSE06_MHz": [-4.85, -3.77, -3.59], "axis_of_b_in_HSE06": "0.99 -0.12 -0.12"}], "agreement_between_methods": {"about": "Each is against HSE06. The overlap is 1 − Σ|s − s′|/Σ(|s| + |s′|) over all atoms, and is 1 where their spins are the same. The counts and the mean are over the shells above that have a principal value of 5 MHz or more in HSE06, and the mean is of the changes' sizes, in the principal value whose axis lies nearest to that of HSE06's largest.", "DD-PBE0": {"overlap_of_the_atoms'_spins": 0.99, "shells_with_the_same_sign_of_a": "7 of 7", "same_strongest_shell": true, "mean_change_in_the_largest_principal_value_percent": 4}, "r²SCAN": {"overlap_of_the_atoms'_spins": 0.97, "shells_with_the_same_sign_of_a": "7 of 7", "same_strongest_shell": true, "mean_change_in_the_largest_principal_value_percent": 7}, "PBEsol": {"overlap_of_the_atoms'_spins": 0.97, "shells_with_the_same_sign_of_a": "7 of 7", "same_strongest_shell": true, "mean_change_in_the_largest_principal_value_percent": 9}}, "host_crystal": {"space_group": "F-43m", "primitive_cell_Å": ["2.7734 -2.7734 0.0000", "-2.7734 0.0000 -2.7734", "2.7734 2.7734 0.0000"], "supercell_matrix": [[3, 6, 3], [3, 0, 3], [3, 0, -3]], "nearest_image_Å": 16.6}, "run_times": ["a rough start in PBEsol or PBEsol+U, an HSE06 relaxation, and the couplings in HSE06 and then in the three other methods, and in PBEsol on a mesh, in VASP (217 atoms): 5,273 s on 32 vCPUs (Intel Xeon)."]}